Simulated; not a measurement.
{"formula": "ZrFe6Al6", "space_group": "Immm", "property": "orbital make-up of the electronic states", "method": {"name": "r²SCAN, with Löwdin's projections of the states", "program": "our DFT code", "known_error": "In our tests on 61 crystals, our DFT code and VASP agreed within 0.05 eV on a centre and 1 point on a share nine times in ten, but another choice of orbitals often changes a share by 10 to 60% of itself, and typically moves a centre by 0.1 eV, or by 0.3 for an early metal's d and 0.7 for a metal's p."}, "notes": ["Our DFT code projects the states on free atoms' orbitals, made orthogonal by Löwdin's method, and our own script averages over energy, so counts and shares are approximate.", "A shell's centre is the mean energy of the middle 80% of its filled states, over all its element's atoms, and its marks are the means around their 10% and 90% points. Its count includes its share of the bonds, so a formally empty shell has one too.", "Energies are from the Fermi level, and states are counted down to −12 eV, or −17 for Zr 4d and Al 3p. A shell may have gaps between its marks, so its centre is a mean and needn't be a level. Weight in a distant band can pull a mark far out, and the centre too.", "Densities of states are of both spins, and are converged to about 5%, except beside narrow peaks and in dips. Those at the Fermi level are averaged over about 0.1 eV, so beside a steep edge they take in its tail.", "The rest of the states lies in shells that aren't named, such as most elements' outer s, or in no orbital, as between the atoms. Most metals' empty p shells aren't projected on, so their neighbours' counts and shares take in part of that weight.", "The remaining notes are on the crystal's structure and ground state.", "r²SCAN can give a metal moments that are too large, or that the real one lacks, and can choose the wrong order."], "values": {"filled_shells": {"Zr 4d": {"electrons_per_atom": 3.2, "centre_eV": -2.34, "lower_mark_eV": -5.4, "upper_mark_eV": -0.5}, "Fe 3d": {"electrons_per_atom": 6.8, "centre_eV": -2.46, "lower_mark_eV": -4.4, "upper_mark_eV": -0.9}, "Al 3p": {"electrons_per_atom": 2.4, "centre_eV": -3.57, "lower_mark_eV": -7.5, "upper_mark_eV": -0.9}}, "states_at_the_fermi_level_per_eV_per_atom": 0.45, "mean_states_per_eV_per_atom_in_ranges_from_the_fermi_level": {"−1.5 to 0 eV": 0.73, "−0.3 to 0 eV": 0.45, "0 to 0.3 eV": 0.53, "0 to 1.5 eV": 0.56}, "shares_at_the_fermi_level_percent": {"Fe 3d": 67, "Al 3p": 16, "Zr 4d": 11, "the rest": 7}, "states_at_the_fermi_level_per_eV_per_atom_of_its_element": {"Zr 4d": 0.62, "Fe 3d": 0.65, "Al 3p": 0.15}}, "structure": {"cell": {"a": 4.925, "b": 8.499, "c": 8.518}, "sites": [["Zr", "2a", 0, 0, 0], ["Fe", "4h", 0, 0.2604, 0.5], ["Fe", "8k", 0.25, 0.25, 0.25], ["Al", "4g", 0, 0.3351, 0], ["Al", "4i", 0, 0, 0.3442], ["Al", "4j", 0.5, 0, 0.1866]], "relaxed_in": "r²SCAN", "starting_structure": "a calculated one from the Materials Project"}, "ground_state": {"method": "r²SCAN", "program": "our DFT code", "energy_above_hull_meV_per_atom": 0, "magnetic_order": "ferromagnetic"}, "notes_on_the_results": {"notes": ["Within 1.5 eV of the Fermi level the density of states, per eV and atom and averaged over about 0.1 eV, is highest (1.27) at the lower end of that range. Within 1.5 eV of the Fermi level it is lowest (0.36) at −0.35 eV."]}, "run_times": {"this_property": ["Our DFT code, r²SCAN single point with density of states (13 atoms, 8×8×8 k-mesh, 16×16×16 k-mesh for the density of states, spin-polarised): 1.9 min on 16 vCPUs (AMD EPYC)."]}}